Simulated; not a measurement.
{"formula": "BaLa2BeO5", "space_group": "P2_1/c", "property": "relaxed structure and formation energy", "method": {"name": "r²SCAN", "program": "dft", "known_error": "On oxides and halides in our tests, it missed measured formation enthalpies by 0.07 eV per atom and volumes by 1% on average. Its competing phases and elements may have used any of our builds. Put on one zero, their energies agreed within 0.13 meV per atom in nine of ten, but about one magnetic run in fifty ended in another state."}, "notes": ["A learned potential took the relaxation's first steps, and DFT finished it. No distortion of lower symmetry was looked for, except any that an order of spins or orbitals brings, so the crystal may be unstable against one.", "The hull is built from a list of measured and predicted phases of these elements, in the same method. Most of those were relaxed by a learned potential and then loosely by DFT, which in a few left the potential's cell as it was.", "A label such as La1 counts that element's sites, in the structure's order.", "The formation energy is relative to bcc Ba, double hcp La, hcp Be and O₂ molecules.", "Our list of phases has no other structure of this formula, so none was compared.", "The gap in r²SCAN is typically 20 to 30% too narrow, by our tests."], "values": {"formation_energy_eV_per_atom": -3.378, "energy_above_hull_meV_per_atom": 0, "cohesive_energy_eV_per_atom": 6.48, "band_gap_eV": 4.43, "gap_is_direct": true, "least_direct_gap_eV": 4.43, "density_g_per_cm3": 6.6, "volume_Å3_per_atom": 14.09, "magnetic_order": "none", "dimensions_of_bonding": 3, "is_polar": false, "nearest_neighbours_Å": {"Be–O": 1.63, "La–O": 2.43, "Ba–O": 2.71}, "neighbours": {"Ba": "9 O at 2.71 to 2.95 Å and 1 Be at 2.91 Å", "La1": "8 O (7 at 2.43 to 2.70 and 1 at 3.08 Å) and 1 Be at 2.97 Å", "La2": "9 O at 2.47 to 3.01 Å and 1 Be at 2.83 Å", "Be": "4 O at 1.63 to 1.73 Å [BeO₄ tetrahedron, angles 106 to 115°]", "O1": "1 Be at 1.65 Å, 2 La at 2.54 and 2.56 Å and 3 Ba (1 at 2.76, 1 at 2.81 and 1 at 2.95 Å)", "O2 and O3": "1 Be at 1.66 to 1.73 Å, 3 La at 2.49 to 2.70 Å and 2 Ba at 2.71 to 2.81 Å", "O4": "4 La (3 at 2.43 to 2.53 and 1 at 3.08 Å) and 2 Ba at 2.83 and 2.87 Å", "O5": "1 Be at 1.63 Å and 5 La at 2.43 to 3.01 Å"}, "shortest_distances_of_other_pairs_Å": {"Ba–La": 3.43, "La–La": 3.57, "Ba–Ba": 3.61}, "lowest_mixture_of_other_formulas": [{"formula": "La2O3", "space_group": "P-3m1", "share_of_atoms": 0.556, "formation_energy_eV_per_atom": -3.683, "structure_is_from": "the Materials Project"}, {"formula": "BaBeO2", "space_group": "Cmce", "share_of_atoms": 0.444, "formation_energy_eV_per_atom": -2.917, "structure_is_from": "our own calculations"}], "energy_above_that_mixture_meV_per_atom": -36}, "measured": ["Measured at an unlisted temperature: a = 7.511 Å, b = 6.787 Å, c = 9.895 Å and β = 90.56° (Schröder and Müller-Buschbaum, Zeitschrift für anorganische und allgemeine Chemie, 1988; COD 2002419). The relaxed volume is 0.5% larger. In the measured cell, the relaxed fractional coordinates put every atom within 0.05 Å of its measured place.", "Measured: volume 14.01 Å³/atom (diffraction)."], "structure": {"cell": {"a": 7.508, "b": 6.819, "c": 9.905, "beta": 90.69}, "sites": [["Ba", "4e", 0.0196, 0.0825, 0.3276], ["La", "4e", 0.2539, 0.5915, 0.4774], ["La", "4e", 0.4764, 0.083, 0.3246], ["Be", "4e", 0.259, 0.1922, 0.5969], ["O", "4e", 0.0702, 0.1938, 0.0629], ["O", "4e", 0.2747, 0.5159, 0.011], ["O", "4e", 0.275, 0.1315, 0.766], ["O", "4e", 0.2819, 0.6656, 0.7166], ["O", "4e", 0.4388, 0.1825, 0.0645]], "relaxed_in": "r²SCAN", "before_relaxation": {"source": "a measured one from the Crystallography Open Database", "space_group": "P2_1/c", "cell": {"a": 7.511, "b": 6.787, "c": 9.895, "beta": 90.56}, "sites": [["Ba", "4e", 0.0197, 0.0819, 0.3275], ["La", "4e", 0.2531, 0.5944, 0.4759], ["La", "4e", 0.4761, 0.0823, 0.325], ["Be", "4e", 0.262, 0.193, 0.595], ["O", "4e", 0.07, 0.194, 0.064], ["O", "4e", 0.271, 0.519, 0.008], ["O", "4e", 0.275, 0.132, 0.769], ["O", "4e", 0.28, 0.668, 0.719], ["O", "4e", 0.437, 0.182, 0.065]]}}, "notes_on_the_results": {"notes": ["Through its 9 O, Ba shares faces with 3 Ba, 5 La and 1 Be, edges with 2 La and 2 Be, and corners with 2 Ba and 7 La. Through its 8 O, La1 shares faces with 3 Ba and 3 La, edges with 2 Ba, 4 La and 1 Be, and corners with 1 Ba, 3 La and 4 Be. Through its 9 O, La2 shares faces with 2 Ba, 6 La and 1 Be, edges with 2 La and 2 Be, and corners with 6 Ba and 3 La. Through its 4 O, Be shares faces with 1 Ba and 1 La, edges with 2 Ba and 3 La, and corners with 4 La.", "The relaxed crystal is itself among the listed phases, one from the Materials Project, and the Materials Project or the COD lists a sample in its space group.", "No moments survive from a start with parallel spins.", "The band gap is direct, at Γ."]}, "run_times": {"relaxation_and_ground_state": ["The learned potential PET-MAD, first guess at the structure, which DFT may not use (36 atoms): 11 s on 4 vCPUs (Intel Xeon).", "r²SCAN single point (36 atoms, 24 k-points, spin-polarised): 60 s on 4 vCPUs (Intel Xeon Platinum 8259CL).", "r²SCAN single point (36 atoms, 72 k-points): 19 s on 16 vCPUs (AMD EPYC).", "r²SCAN relaxation (36 atoms, 24 k-points, 5 steps): 49 s on 16 vCPUs (Intel Xeon).", "r²SCAN single point with band energies (36 atoms, 24 k-points, bands at 53 k-points): 3 s on one H100 GPU.", "r²SCAN single point with band energies (36 atoms, 24 k-points, bands at 5 k-points): 35 s on 4 vCPUs (Intel Xeon Platinum 8124M).", "Together these used 25 vCPU-minutes and 3 s of an H100."]}}